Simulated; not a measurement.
{"formula": "ScHf5", "space_group": "P-62m", "property": "optical response and colour of a metal", "method": {"name": "r²SCAN", "program": "dft", "known_error": "In our tests on 21 metals, its reflectance near 633 nm missed the measured one by 4 percentage points in the median, but by 19 to 28 in copper, TiN and AuAl₂, and in an earlier test by 38 in VN."}, "notes": ["The spectrum is that of independent particles, without local fields or spin–orbit coupling. The free electrons' damping isn't calculated, but taken as 0.1 eV. The transitions between bands are smeared by 0.1 eV, and their lifetimes, which would smooth peaks and dips, are left out.", "A reflectance is a flat surface's at normal incidence, and the colour is that of its mirror reflection in daylight. They and ε are means over polarisations. The film is free-standing and has that mean ε, and the sunlight is AM1.5G. The sphere is far smaller than the wavelength, and a value for a range is a mean over photon energy. The dip is the lowest clear local minimum from 390 to 750 nm, and its place is only rough.", "The lowest plasmon is taken as the first energy at which ε₁ rises through zero with an ε₂ under 2, or under 5 if that zero is sharp. The strongest peak of energy loss can lie far higher. Over 8 eV ε₁ often grazes zero, so the plasmon can be many eV wide, and another zero could have counted. Its energy hasn't been tested against measurement."], "values": {"unscreened_plasma_energy_of_free_electrons_eV": 3.4, "least_unscreened_plasma_energy_over_polarisations_eV": 3.11, "polarisation_of_plasmon_and_onset": "across c", "lowest_plasmon_eV": 16.37, "interband_onset_eV": null, "reflectance_percent": {"450 nm": 55, "550 nm": 58, "633 nm": 50, "650 nm": 49}, "permittivity_at_633_nm": {"ε1": 7.4, "ε2": 21}, "dip_in_reflectance": {"wavelength_nm": 660, "reflectance_percent": 49}, "interband_ε2": {"0.5 eV": 30, "0.75 eV": 36, "1 eV": 43, "1.25 eV": 30, "1.5 eV": 23, "2 eV": 22, "3 eV": 18, "5 eV": 5.8}, "colour_CIELAB": {"L*": 79, "a*": -6, "b*": 1, "C*": 6}, "sunlight_absorbed_by_an_opaque_piece_percent": 43, "daylight_through_a_10_nm_film_percent": 18, "width_of_hyperbolic_range_eV": 0.0, "absorption_of_a_small_sphere_in_water_um2_per_um3": {"400 to 700 nm": 12, "700 to 1350 nm": 5.2}, "mean_interband_ε2_from_800_to_2500_nm": 33}, "structure": {"cell": {"a": 5.568, "c": 5.035}, "sites": [["Sc", "1a", 0, 0, 0], ["Hf", "2c", "1/3", "2/3", 0], ["Hf", "3g", 0.339, 0, 0.5]], "relaxed_in": "r²SCAN", "starting_structure": "a calculated one from the Materials Project"}, "ground_state": {"method": "r²SCAN", "program": "dft", "energy_above_hull_meV_per_atom": 0, "magnetic_order": "none"}, "notes_on_the_results": {"notes": ["The free electrons' plasma energy is 3.40 eV (3.5 across c and 3.1 along c). The plasmon is given for light polarised across c, where the crystal conducts best. That polarisation's ε₁ first rises through zero at 0.68 eV, but with an ε₂ of 26 that is too damped to count as a plasmon. The lowest zero that is sharp, or has little loss, is the plasmon at 16.37 eV.", "Up to 8 eV, the mean ε₂ of the transitions between bands has local peaks of 45 at 0.9 eV and 26 at 2.2 eV. For light polarised across c, the ε₂ of the transitions between bands is already over 1 at 0.3 eV, the lowest energy that is looked at, so no onset is given. A clear window, in which it stays under 1 just above the plasmon, is looked for only where the plasmon lies under 5 eV.", "At 633 nm, by axis, ε is 8.1 + 17i across c and 6.0 + 31i along c. Depending on the polarisation, it reflects 46% across c and 58% along c, a contrast of 13 points by the unrounded values.", "The absorption of a small sphere of it in water has no strong, clear peak between 0.5 and 5 eV, but rises to 86 μm² per μm³ by 5 eV. The sphere's plasmon needs ε₁ near −3.5 and a small ε₂.", "From 0.96 eV to 1.59 eV, ε₁ is negative for one polarisation and positive for another, and that is the widest of several such stretches. But to count as hyperbolic it has to be larger in size than ε₂ in both, and no such range is 0.05 eV wide. Within that stretch it comes nearest at 1.06 eV, where ε is 6.7 + 30i across c and −14 + 59i along c."]}, "run_times": {"this_property": ["r²SCAN single point with independent-particle optics (6 atoms, 576 k-points, 142 bands, k·p interpolation between the k-points): 88 s on 4 vCPUs (AMD EPYC)."]}}